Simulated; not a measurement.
{"formula": "MgAsS3", "space_group": "C2/m", "property": "relaxed structure and formation energy", "method": {"name": "r²SCAN+rVV10", "program": "dft", "known_error": "On layered crystals in our tests, it missed measured formation enthalpies by 0.08 eV per atom and volumes by 1.9% on average. Its competing phases and elements may have used one too. Put on one zero, their energies agreed within 0.13 meV per atom in nine of ten, but about one magnetic run in fifty ended in another state."}, "notes": ["A learned potential took the relaxation's first steps, and DFT finished it. No distortion of lower symmetry was looked for, except any that an order of spins or orbitals brings, so the crystal may be unstable against one.", "The hull is built from a list of measured and predicted phases of these elements, in the same method. Most of those were relaxed by a learned potential and then loosely by DFT, which in a few left the potential's cell as it was.", "A label such as S1 counts that element's sites, in the structure's order.", "The formation energy is relative to hcp Mg, grey As and orthorhombic S₈.", "Our list of phases has no other structure of this formula, so none was compared.", "The gap in r²SCAN+rVV10 is typically 20 to 30% too narrow, by our tests."], "values": {"formation_energy_eV_per_atom": -0.701, "energy_above_hull_meV_per_atom": 66, "cohesive_energy_eV_per_atom": 3.52, "band_gap_eV": 2.42, "gap_is_direct": false, "least_direct_gap_eV": 2.45, "density_g_per_cm3": 2.98, "volume_Å3_per_atom": 21.8, "magnetic_order": "none", "dimensions_of_bonding": 2, "is_polar": false, "nearest_neighbours_Å": {"As–S": 2.16, "Mg–S": 2.63}, "neighbours": {"Mg": "6 S (4 at 2.63 and 2 at 2.64 Å) [MgS₆ octahedron, angles 84 to 97°]", "As": "3 S at 2.16 Å and 1 As at 2.39 Å", "S1": "1 As at 2.16 Å and 2 Mg at 2.64 Å", "S2": "1 As at 2.16 Å and 2 Mg at 2.63 Å"}, "shortest_distances_of_other_pairs_Å": {"Mg–Mg": 3.57}, "lowest_mixture_of_other_formulas": [{"formula": "As2S3", "space_group": "P2_1/c", "share_of_atoms": 0.5, "formation_energy_eV_per_atom": -0.172, "structure_is_from": "the Materials Project"}, {"formula": "MgS2", "space_group": "Pa-3", "share_of_atoms": 0.3, "formation_energy_eV_per_atom": -1.138, "structure_is_by_analogy": true}, {"formula": "MgS", "space_group": "Fm-3m", "share_of_atoms": 0.2, "formation_energy_eV_per_atom": -1.699, "structure_is_from": "the Materials Project"}], "energy_above_that_mixture_meV_per_atom": 66}, "structure": {"cell": {"a": 6.188, "b": 10.721, "c": 6.894, "beta": 107.61}, "sites": [["Mg", "4g", 0, 0.1672, 0], ["As", "4i", 0.4372, 0, 0.8184], ["S", "4i", 0.2453, 0, 0.2529], ["S", "8j", 0.2565, 0.3296, 0.2528]], "relaxed_in": "r²SCAN+rVV10", "before_relaxation": {"source": "a calculated one from the Alexandria database", "space_group": "C2/m", "cell": {"a": 6.25, "b": 10.824, "c": 7.588, "beta": 106.32}, "sites": [["Mg", "4g", 0, 0.1669, 0], ["As", "4i", 0.4428, 0, 0.8342], ["S", "4i", 0.2378, 0, 0.231], ["S", "8j", 0.2497, 0.3293, 0.2309]]}}, "notes_on_the_results": {"notes": ["Through its 6 S, Mg shares edges with 3 Mg, and corners with 6 As. Through its 3 S, As shares corners with 6 Mg.", "The strongest bonds, judged by their lengths, form layers, and the shortest contact between those is As–S at 3.72 Å.", "No moments survive from a start with parallel spins.", "The band gap is indirect, from a point near k = (0.33, 1, −0.33) to a point near k = (0.66, 0, −0.12). The least direct gap lies at a point near k = (0.66, 0, −0.52). Here k is in the reciprocal axes of the conventional cell."]}, "run_times": {"relaxation_and_ground_state": ["The learned potential PET-MAD, first guess at the structure, which DFT may not use (10 atoms): 18 s on 4 vCPUs (AMD EPYC).", "r²SCAN+rVV10 single point (10 atoms, 45 k-points, spin-polarised): 14 s on 4 vCPUs (AMD EPYC).", "r²SCAN+rVV10 relaxation, 2 runs (10 atoms): 9 s (45 k-points, 8 steps) and 10 s (180 k-points, 2 steps) on 16 vCPUs (AMD EPYC).", "r²SCAN+rVV10 single point with band energies, 2 runs (10 atoms, 45 k-points): 7 s (bands at 59 k-points) and 9 s (bands at 99 k-points) on 16 vCPUs (AMD EPYC).", "r²SCAN+rVV10 single point with band energies (10 atoms, 45 k-points, bands at 22 k-points): 10 s on 4 vCPUs (AMD EPYC).", "Together these used 12 vCPU-minutes."]}}